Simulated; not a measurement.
{"formula": "WB2", "space_group": "R-3m", "property": "orbital make-up of the electronic states", "method": {"name": "r²SCAN, with Löwdin's projections of the states", "program": "our DFT code", "known_error": "In our tests on 61 crystals, our DFT code and VASP agreed within 0.05 eV on a centre and 1 point on a share nine times in ten, but another choice of orbitals often changes a share by 10 to 60% of itself, and typically moves a centre by 0.1 eV, or by 0.3 for an early metal's d and 0.7 for a metal's p."}, "notes": ["Our DFT code projects the states on free atoms' orbitals, made orthogonal by Löwdin's method, and our own script averages over energy, so counts and shares are approximate.", "A shell's centre is the mean energy of the middle 80% of its filled states, over all its element's atoms, and its marks are the means around their 10% and 90% points. Its count includes its share of the bonds, so a formally empty shell has one too.", "Energies are from the Fermi level, and states are counted down to −17 eV. A shell may have gaps between its marks, so its centre is a mean and needn't be a level. Weight in a distant band can pull a mark far out, and the centre too.", "Densities of states are of both spins, and are converged to about 5%, except beside narrow peaks and in dips. Those at the Fermi level are averaged over about 0.1 eV, so beside a steep edge they take in its tail.", "The rest of the states lies in shells that aren't named, such as most elements' outer s, or in no orbital, as between the atoms. Most metals' empty p shells aren't projected on, so their neighbours' counts and shares take in part of that weight.", "These states are calculated without spin–orbit coupling, which would split W 5d."], "structure": {"cell": {"a": 3.009, "c": 20.951}, "sites": [["W", "6c", 0, 0, 0.0761], ["B", "6c", 0, 0, 0.1818], ["B", "6c", 0, 0, 0.332]], "relaxed_in": "r²SCAN", "starting_structure": "a calculated one from the Alexandria database"}, "values": {"filled_shells": {"W 5d": {"electrons_per_atom": 4.9, "centre_eV": -4.36, "lower_mark_eV": -9.2, "upper_mark_eV": -0.9}, "B 2p": {"electrons_per_atom": 2.5, "centre_eV": -6.21, "lower_mark_eV": -11.2, "upper_mark_eV": -2.8}}, "states_at_the_fermi_level_per_eV_per_atom": 0.3, "mean_states_per_eV_per_atom_in_ranges_from_the_fermi_level": {"−1.5 to 0 eV": 0.21, "−0.3 to 0 eV": 0.31, "0 to 0.3 eV": 0.26, "0 to 1.5 eV": 0.24}, "shares_at_the_fermi_level_percent": {"W 5d": 80, "B 2p": 17, "the rest": 3}, "states_at_the_fermi_level_per_eV_per_atom_of_its_element": {"W 5d": 0.73, "B 2p": 0.08}}, "ground_state": {"method": "r²SCAN", "program": "our DFT code", "energy_above_hull_meV_per_atom": 28, "magnetic_order": "none"}, "notes_on_the_results": {"notes": ["Within 1.5 eV of the Fermi level the density of states, per eV and atom and averaged over about 0.1 eV, is highest (0.33) at the upper end of that range. Within 1.5 eV of the Fermi level it is lowest (0.14) at the lower end of that range.", "The remaining notes are on the crystal's structure and ground state.", "The crystal lies 28 meV per atom above another structure of this formula, one from our own calculations in space group P6_3/mmc."]}, "run_times": {"this_property": ["Our DFT code, r²SCAN single point with density of states (6 atoms, 14×14×14 k-mesh, 25×25×25 k-mesh for the density of states): 15 s on 16 vCPUs (AMD EPYC)."]}}